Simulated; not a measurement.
{"formula": "PdTe2", "space_group": "C2/m", "property": "optical response and colour of a metal", "method": {"name": "r²SCAN+rVV10", "program": "dft", "known_error": "In our tests on 21 metals, its reflectance near 633 nm missed the measured one by 4 percentage points in the median, but by 19 to 28 in copper, TiN and AuAl₂, and in an earlier test by 38 in VN."}, "notes": ["The spectrum is that of independent particles, without local fields or spin–orbit coupling. The free electrons' damping isn't calculated, but taken as 0.1 eV. The transitions between bands are smeared by 0.1 eV, and their lifetimes, which would smooth peaks and dips, are left out.", "A reflectance is a flat surface's at normal incidence, and the colour is that of its mirror reflection in daylight. They and ε are means over polarisations. The film is free-standing and has that mean ε, and the sunlight is AM1.5G. The sphere is far smaller than the wavelength, and a value for a range is a mean over photon energy.", "The lowest plasmon is taken as the first energy at which ε₁ rises through zero with an ε₂ under 2, or under 5 if that zero is sharp. The strongest peak of energy loss can lie far higher. Over 8 eV ε₁ often grazes zero, so the plasmon can be many eV wide, and another zero could have counted. Its energy hasn't been tested against measurement."], "values": {"unscreened_plasma_energy_of_free_electrons_eV": 3.86, "least_unscreened_plasma_energy_over_polarisations_eV": 3.18, "polarisation_of_plasmon_and_onset": "in the direction in which the crystal conducts best", "lowest_plasmon_eV": 17.23, "interband_onset_eV": null, "reflectance_percent": {"450 nm": 58, "550 nm": 64, "633 nm": 66, "650 nm": 65}, "permittivity_at_633_nm": {"ε1": -11, "ε2": 23}, "interband_ε2": {"0.5 eV": 87, "0.75 eV": 53, "1 eV": 39, "1.25 eV": 34, "1.5 eV": 28, "2 eV": 22, "3 eV": 9.8, "5 eV": 4.8}, "plasmonic_quality_−ε1/ε2_at_633_nm": 0.45, "colour_CIELAB": {"L*": 84, "a*": 0, "b*": 5, "C*": 5}, "sunlight_absorbed_by_an_opaque_piece_percent": 35, "daylight_through_a_10_nm_film_percent": 24, "width_of_hyperbolic_range_eV": 0.0, "absorption_of_a_small_sphere_in_water_um2_per_um3": {"400 to 700 nm": 18, "700 to 1350 nm": 4.5}, "mean_interband_ε2_from_800_to_2500_nm": 45}, "measured": ["Measured on PdTe2 (P-3m1): plasma energy 4.5 eV (in the basal plane, 10 K, infrared reflectivity)."], "structure": {"cell": {"a": 20.728, "b": 4.081, "c": 5.35, "beta": 90.48}, "sites": [["Pd", "2a", 0, 0, 0], ["Pd", "4i", 0.3373, 0, 0.5123], ["Te", "4i", 0.1216, 0, 0.1986], ["Te", "4i", 0.2164, 0, 0.754], ["Te", "4i", 0.4565, 0, 0.2898]], "relaxed_in": "r²SCAN+rVV10", "starting_structure": "a calculated one from the Alexandria database"}, "ground_state": {"method": "r²SCAN+rVV10", "program": "dft", "energy_above_hull_meV_per_atom": 36, "magnetic_order": "none"}, "notes_on_the_results": {"notes": ["The DFT code found the electrons' ground state again for the spectrum, with its own PAW datasets, at the structure that an earlier build had relaxed. The spectrum's ε₁ includes, at each photon energy, the part from the empty bands above those that are summed, and from the atoms' cores where their datasets allow that.", "The free electrons' plasma energy is 3.86 eV (4.5 at 43° from a, 3.8 along b and 3.2 at 44° from c). The plasmon is given for light polarised in the direction in which the crystal conducts best. That polarisation's ε₁ first rises through zero at 6.57 eV, but with an ε₂ of 3.7 that is too damped to count as a plasmon. With such a loss a zero counts only if its width is under a fifth of its energy, and this one's width is 6.16 eV. The lowest zero that is sharp, or has little loss, is the plasmon at 17.23 eV.", "Up to 8 eV, the mean ε₂ of the transitions between bands has a local peak of 6.2 at 6.7 eV. For light polarised in the direction in which the crystal conducts best, the ε₂ of the transitions between bands is already over 1 at 0.3 eV, the lowest energy that is looked at, so no onset is given. A clear window, in which it stays under 1 just above the plasmon, is looked for only where the plasmon lies under 5 eV.", "At 633 nm, depending on the polarisation, the reflectance runs from 63 to 71%, a contrast of 8 points.", "The absorption of a small sphere of it in water has no strong, clear peak between 0.5 and 5 eV, but rises to 72 μm² per μm³ by 5 eV. The sphere's plasmon needs ε₁ near −3.5 and a small ε₂.", "From 4.40 eV to 6.77 eV, ε₁ is negative for one polarisation and positive for another. But to count as hyperbolic it has to be larger in size than ε₂ in both, and no such range is 0.05 eV wide. Within that stretch it comes nearest at 5.68 eV, where ε is −1.9 + 4.0i at 15° from c and 2.2 + 4.6i along b.", "The remaining notes are on the crystal's structure and ground state.", "The crystal lies 36 meV per atom above another structure of this formula, a measured one (COD 2004955) in space group P-3m1."]}, "run_times": {"this_property": ["r²SCAN+rVV10 single point with independent-particle optics (9 atoms, 324 k-points, 80 empty bands, k·p interpolation between the k-points): 2.6 min on 16 vCPUs (Intel Xeon)."]}}